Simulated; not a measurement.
{"series": "Guests making the same hops into vacancies of amorphous W₆₄B₂₀N₁₆, in which only the guest changes", "guest": "Be", "host": "amorphous W₆₄B₂₀N₁₆", "what": "One Be atom on a site of W, hopping into a vacancy of that site's element beside it. A real glass needn't diffuse by vacancies, which can close up, above all when it's warm.", "method": "Plane-wave PAW DFT in our DFT code, in neutral cells at the host's own lattice, with a Gaussian smearing of 0.1 eV and no vibrational terms. r²SCAN relaxed the atoms to about 0.025 eV/Å, and ran climbing-image elastic bands to 0.06, at the one k-point (¼, ¼, ¼) and without the program's default test that a top has only one unstable direction. Its energies are single points with a search for lower electronic states, on a shifted 2×2×2 mesh, with a smooth cutoff centred on 510 eV, and are extrapolated to no smearing. PBEsol and RPBE have the same structures, scaled to the host's volume in that functional, with no relaxation or search of their own, so a very low barrier can come out negative. They start from r²SCAN's state, or for a foreign guest from V to Ni afresh, with a moment on it.", "search": "The learned potential PET-MAD-S 1.6 tried 24 random vacancies, each with up to three of its nearest like atoms. 24 stayed open at both ends of a hop with a barrier, and each took its easiest such hop. r²SCAN ran 12 of them for the host's own atom, and these are among those that it confirmed. So they aren't a fair sample of all its sites, and probably favour that atom over a guest. A guest starts from that atom's band. The potential also relaxed three bowed paths for it, and r²SCAN ran the lowest that went another way, if that was about as low. Other neighbours' hops, and the vacancy's way back round the guest, weren't tried.", "definitions": "The substitution energy is that of exchanging a host atom for the guest, with both elements as reservoirs. It and the binding count from any lower state to which the host relaxed once its atom was put back (host_settled_by_eV). A vacancy's formation energy is against its own element too. The binding is positive where the guest makes the vacancy cheaper to form. The barrier is the path's top over its start. The activation over the host's own atom is the guest's barrier, less that atom's on the same hop and less the binding. An element's reference is its crystal, relaxed in each functional: hexagonal close-packed Be; body-centred cubic W. A rate is (kT/h) exp(−barrier/kT), with that prefactor assumed, for a guest that is already at the start. It ignores the hop back, and so is no rate of diffusion. Neighbours lie within 0.45 Å of the sum of the two covalent radii. Charges and volumes are Bader's, and are null where the program warned of unstable basins at or beside the guest, and for Be, whose charges proved erratic. Moments are Hirshfeld's, and in a host that is otherwise no magnet a small one on the cell alone may be an artefact. atoms_near lists those within 3.6 Å of the guest, by their x, y and z from it in Å. band is at the one k-point, and gives each image's distance of the guest from its start in Å, and its energy in eV. Of the other bands, an unfinished one was usually stopped as too high, so its top is no saddle, and one to no well ends under 0.05 eV below its top. band's_warnings are the program's own codes. estimated_change_at_a_relaxed_volume_eV comes from the pressures and the bulk modulus, and isn't included in any value.", "lab_check": "This sort of host hasn't been checked. In metallic glasses, changes between guests in the main method's mean activation over the host's own atom missed those in measured activation energies of diffusion by 105% of their size.", "known_errors": "Sites differ, and one guest's barriers in one host scatter by a median 60% of their mean. A missed path leaves a barrier too high. Twice as many bowed paths from another seed moved 48 barriers by a mean of 0.000 eV (0.0% of their mean size). Going from the one k-point to the mesh moved 1309 barriers of voids and vacancies by a mean of 0.05 eV (5% of their mean size), and a 3×3×3 mesh then moved 16 voids' barriers by a mean of 0.02 eV (1% of their mean size). VASP's r²SCAN, on the same structures, differed from 23 barriers by a mean of 0.005 eV (0.5% of their mean size). The test of a top's order left 13 voids' barriers unchanged, 12 of them in metallic glasses. Three more, in trial cells of nitrides, gave no comparison, as the repeat found a lower start. No larger cell was tried.", "the_host": {"cells": "3 periodic cells with no surface, chosen from four or five for a low energy and no strong Bragg peak, though so small a cell can be partly ordered or demixed. Learned potentials quenched them from the melt (NEP89, under 1 GPa, at about 10 and 200 K/ps; PET-MAD-S 1.6 at about 400 K/ps), with springs to keep hot anions from pairing. The learned PET-MAD-S 1.6 annealed each briefly and kept whichever of 630 or more local disturbances, swaps of unlike atoms among them, lowered it, and r²SCAN relaxed it to about zero stress. Such a glass can still settle further, and a deposited film can be more porous, less pure or crystalline.", "atoms_in_a_cell": {"B": 22, "N": 18, "W": 70}, "in_r²SCAN_without_spin": {"density_g_cm3": 16.06, "one_cell's_rough_bulk_modulus_GPa": 290, "states_at_the_Fermi_level_per_eV_and_atom": 0.43, "mean_Bader_charges_e": {"B": -0.95, "N": -1.54, "W": 0.7}}}, "over_the_hops": {"on_W_sites": {"substitution_energy_eV": {"count": 4, "mean": {"r²SCAN": 0.51, "PBEsol": 0.53, "RPBE": 0.46}, "r²SCAN's_range": [0.13, 0.72], "r²SCAN's_standard_error": 0.13, "methods'_agreement_beyond_0.05_eV": {"on_each_member's_sign": {"agree": 4, "disagree": 0}, "on_each_pair's_order": {"agree": 3, "disagree": 0, "too_close_to_tell": 3}}}, "binding_to_the_vacancy_eV": {"count": 4, "mean": {"r²SCAN": 0.03, "PBEsol": -0.04, "RPBE": 0.03}, "r²SCAN's_range": [-0.15, 0.25], "r²SCAN's_standard_error": 0.09, "methods'_agreement_beyond_0.05_eV": {"on_each_member's_sign": {"agree": 2, "disagree": 0, "too_close_to_tell": 2}, "on_each_pair's_order": {"agree": 5, "disagree": 0, "too_close_to_tell": 1}}}, "barrier_eV": {"count": 4, "mean": {"r²SCAN": 0.2, "PBEsol": 0.14, "RPBE": 0.17}, "r²SCAN's_range": [0.05, 0.41], "r²SCAN's_standard_error": 0.08, "methods'_agreement_beyond_0.05_eV": {"on_each_member's_sign": {"agree": 3, "disagree": 0, "too_close_to_tell": 1}, "on_each_pair's_order": {"agree": 4, "disagree": 0, "too_close_to_tell": 2}}}, "activation_over_the_host's_own_atom_eV": {"count": 4, "mean": {"r²SCAN": -0.72, "PBEsol": -0.56, "RPBE": -0.61}, "r²SCAN's_range": [-1.22, -0.3], "r²SCAN's_standard_error": 0.2, "methods'_agreement_beyond_0.05_eV": {"on_each_member's_sign": {"agree": 4, "disagree": 0}, "on_each_pair's_order": {"agree": 5, "disagree": 0, "too_close_to_tell": 1}}}}}, "hops": [{"hop": 1, "cell": 2, "between_sites_of": "W", "barrier_eV": {"r²SCAN": 0.41, "PBEsol": 0.3, "RPBE": 0.38}, "end_over_start_eV": {"r²SCAN": -0.33, "PBEsol": -0.38, "RPBE": -0.3}, "substitution_energy_eV": {"r²SCAN": 0.13, "PBEsol": 0.19, "RPBE": 0.12}, "binding_to_the_vacancy_eV": {"r²SCAN": -0.06, "PBEsol": -0.17, "RPBE": -0.01}, "activation_over_the_host's_own_atom_eV": {"r²SCAN": -0.54, "PBEsol": -0.25, "RPBE": -0.38}, "barrier_of_the_host's_own_atom_eV": {"r²SCAN": 1.01, "PBEsol": 0.71, "RPBE": 0.78}, "vacancy's_formation_energy_with_no_guest_eV": {"r²SCAN": 1.49, "PBEsol": 1.82, "RPBE": 1.51}, "log10_of_the_hop's_rate_per_s": {"100 °C": {"r²SCAN": 7.4, "PBEsol": 8.9, "RPBE": 7.7, "spread": 1.5}, "400 °C": {"r²SCAN": 10.1, "PBEsol": 10.9, "RPBE": 10.3, "spread": 0.8}}, "in_r²SCAN": {"with_no_vacancy": {"distance_from_the_site_Å": 0.3, "neighbours": {"B": {"count": 2, "shortest_Å": 2.03, "mean_Å": 2.11}, "N": {"count": 1, "shortest_Å": 1.74, "mean_Å": 1.74}, "W": {"count": 7, "shortest_Å": 2.57, "mean_Å": 2.75}}, "charge_e": null, "moment_μB": 0.0}, "at_the_start": {"neighbours": {"B": {"count": 2, "shortest_Å": 2.01, "mean_Å": 2.03}, "N": {"count": 1, "shortest_Å": 1.73, "mean_Å": 1.73}, "W": {"count": 6, "shortest_Å": 2.6, "mean_Å": 2.74}}, "charge_e": null, "moment_μB": 0.0, "atoms_near": "N -0.01 -0.90 -1.48; B 0.32 1.94 -0.42; B -1.18 -0.11 1.67; W 0.00 1.96 1.71; W -2.06 1.66 0.19; W -0.37 1.12 -2.39; W -1.83 -1.64 -1.03; W 1.85 -0.61 -2.16; W -0.71 -2.51 1.40; N 0.96 -2.96 0.27; N 2.83 -1.24 -0.44; W 0.70 -0.31 3.05; W 2.32 -2.01 1.49; B 0.66 3.00 -1.71; B -3.41 -0.02 -1.13"}, "at_the_top": {"neighbours": {"B": {"count": 2, "shortest_Å": 2.05, "mean_Å": 2.07}, "W": {"count": 6, "shortest_Å": 2.46, "mean_Å": 2.8}}, "charge_e": null, "moment_μB": 0.0, "atoms_near": "B -0.11 1.89 -0.79; B -1.65 -0.07 1.28; N 1.93 -1.03 -0.79; W -0.48 2.01 1.33; W 0.20 -0.27 2.69; W 1.06 -0.64 -2.55; W 1.80 -1.95 1.12; N -1.08 -1.00 -2.48; W -1.18 -2.46 0.98; W -2.52 1.66 -0.20; N 0.50 -3.01 -0.10; W -0.81 1.20 -2.78; B 2.47 -0.10 2.08; W -2.53 -1.92 -1.29; B 2.69 1.84 -1.34"}, "moving_most_across_the_top": "the guest", "at_the_end": {"neighbours": {"B": {"count": 1, "shortest_Å": 2.24, "mean_Å": 2.24}, "N": {"count": 1, "shortest_Å": 1.81, "mean_Å": 1.81}, "W": {"count": 7, "shortest_Å": 2.67, "mean_Å": 2.77}}, "charge_e": null, "moment_μB": 0.0}, "jump_Å": 2.18, "neighbours_left_behind": 7, "other_atoms_that_moved_over_1_Å": [], "band": [[0.0, 0.0], [0.3, 0.14], [0.2, 0.26], [0.6, 0.34], [1.1, 0.16], [1.7, -0.15], [2.2, -0.43]], "moved_with_spin": false, "rise_in_the_cell's_pressure_from_start_to_top_GPa": -0.3, "estimated_change_at_a_relaxed_volume_eV": {"barrier": -0.02}}}, {"hop": 2, "cell": 2, "between_sites_of": "W", "barrier_eV": {"r²SCAN": 0.05, "PBEsol": 0.04, "RPBE": 0.05}, "end_over_start_eV": {"r²SCAN": -0.23, "PBEsol": -0.11, "RPBE": -0.17}, "substitution_energy_eV": {"r²SCAN": 0.72, "PBEsol": 0.7, "RPBE": 0.6}, "binding_to_the_vacancy_eV": {"r²SCAN": 0.09, "PBEsol": 0.05, "RPBE": 0.05}, "activation_over_the_host's_own_atom_eV": {"r²SCAN": -1.22, "PBEsol": -1.02, "RPBE": -1.04}, "barrier_of_the_host's_own_atom_eV": {"r²SCAN": 1.18, "PBEsol": 1.02, "RPBE": 1.04}, "vacancy's_formation_energy_with_no_guest_eV": {"r²SCAN": 1.67, "PBEsol": 1.92, "RPBE": 1.61}, "log10_of_the_hop's_rate_per_s": {"100 °C": {"r²SCAN": 12.2, "PBEsol": 12.3, "RPBE": 12.2, "spread": 0.1}, "400 °C": {"r²SCAN": 12.7, "PBEsol": 12.8, "RPBE": 12.8, "spread": 0.1}}, "in_r²SCAN": {"with_no_vacancy": {"distance_from_the_site_Å": 0.4, "neighbours": {"B": {"count": 2, "shortest_Å": 2.03, "mean_Å": 2.09}, "W": {"count": 7, "shortest_Å": 2.55, "mean_Å": 2.63}}, "charge_e": null, "moment_μB": 0.0}, "at_the_start": {"neighbours": {"B": {"count": 2, "shortest_Å": 2.14, "mean_Å": 2.16}, "N": {"count": 1, "shortest_Å": 1.8, "mean_Å": 1.8}, "W": {"count": 6, "shortest_Å": 2.48, "mean_Å": 2.69}}, "charge_e": null, "moment_μB": 0.0, "atoms_near": "N 1.57 0.03 -0.88; B -2.13 0.15 0.20; B 0.13 -2.16 0.28; W 0.57 -1.18 -2.10; W -1.31 -1.26 1.81; W -1.69 -1.77 -0.94; W -1.13 1.41 1.93; W -1.64 0.73 -2.22; W 0.62 2.52 -1.49; B -0.44 3.02 0.41; W 2.52 -1.88 -0.36; W 3.02 0.95 0.17; B 0.74 1.26 3.00; W -2.50 2.35 -0.31; W 1.44 2.75 1.65"}, "at_the_top": {"neighbours": {"B": {"count": 1, "shortest_Å": 2.08, "mean_Å": 2.08}, "N": {"count": 1, "shortest_Å": 1.73, "mean_Å": 1.73}, "W": {"count": 6, "shortest_Å": 2.56, "mean_Å": 2.75}}, "charge_e": null, "moment_μB": 0.0, "atoms_near": "N 1.20 0.19 -1.23; B -0.23 -2.07 0.00; B -2.50 0.25 -0.09; W -1.71 -1.16 1.51; W 0.16 -1.07 -2.38; W -1.51 1.50 1.64; W 2.13 -1.77 -0.64; W 2.67 1.06 -0.14; W -2.07 -1.67 -1.22; B 0.34 1.37 2.74; W 0.25 2.61 -1.78; B -0.82 3.11 0.11; W 1.07 2.80 1.35; W -2.03 0.81 -2.52"}, "moving_most_across_the_top": "the guest", "at_the_end": {"neighbours": {"B": {"count": 1, "shortest_Å": 1.89, "mean_Å": 1.89}, "N": {"count": 1, "shortest_Å": 1.74, "mean_Å": 1.74}, "W": {"count": 4, "shortest_Å": 2.53, "mean_Å": 2.57}}, "charge_e": null, "moment_μB": 0.0}, "jump_Å": 2.81, "neighbours_left_behind": 9, "other_atoms_that_moved_over_1_Å": [], "band": [[0.0, 0.0], [0.5, 0.06], [0.9, -0.03], [1.4, -0.09], [1.7, -0.18], [2.0, -0.21], [2.5, -0.26], [2.8, -0.36]], "moved_with_spin": false, "rise_in_the_cell's_pressure_from_start_to_top_GPa": 0.01, "estimated_change_at_a_relaxed_volume_eV": {"barrier": 0.0}}}, {"hop": 3, "cell": 3, "between_sites_of": "W", "barrier_eV": {"r²SCAN": 0.18, "PBEsol": 0.16, "RPBE": 0.15}, "end_over_start_eV": {"r²SCAN": -0.7, "PBEsol": -0.7, "RPBE": -0.78}, "substitution_energy_eV": {"PBEsol": 0.66, "RPBE": 0.58}, "binding_to_the_vacancy_eV": {"r²SCAN": 0.25, "PBEsol": 0.16, "RPBE": 0.22}, "activation_over_the_host's_own_atom_eV": {"r²SCAN": -0.83, "PBEsol": -0.75, "RPBE": -0.72}, "barrier_of_the_host's_own_atom_eV": {"r²SCAN": 0.77, "PBEsol": 0.74, "RPBE": 0.65}, "vacancy's_formation_energy_with_no_guest_eV": {"r²SCAN": 1.85, "PBEsol": 2.05, "RPBE": 1.83}, "log10_of_the_hop's_rate_per_s": {"100 °C": {"r²SCAN": 10.4, "PBEsol": 10.8, "RPBE": 10.9, "spread": 0.5}, "400 °C": {"r²SCAN": 11.8, "PBEsol": 12.0, "RPBE": 12.0, "spread": 0.2}}, "in_r²SCAN": {"with_no_vacancy": {"distance_from_the_site_Å": 0.4, "neighbours": {"N": {"count": 2, "shortest_Å": 1.73, "mean_Å": 1.79}, "W": {"count": 8, "shortest_Å": 2.55, "mean_Å": 2.79}}, "charge_e": null, "moment_μB": 0.0}, "at_the_start": {"neighbours": {"N": {"count": 2, "shortest_Å": 1.71, "mean_Å": 1.74}, "W": {"count": 7, "shortest_Å": 2.53, "mean_Å": 2.75}}, "charge_e": null, "moment_μB": 0.0, "atoms_near": "N 1.12 0.49 -1.20; N -1.08 1.39 -0.24; W 2.36 0.66 0.64; W 0.14 -0.90 -2.46; W 0.08 2.26 1.43; B 0.90 -2.40 -1.03; W 1.60 -1.95 1.23; W -0.77 -2.68 0.43; W -0.30 1.76 -2.23; W -2.57 0.34 -1.41; N 3.02 -1.11 0.05; W -2.58 1.85 1.05; N 1.70 2.89 0.21; N 2.53 -0.45 2.41; W -0.73 -1.81 3.01"}, "at_the_top": {"neighbours": {"N": {"count": 1, "shortest_Å": 1.81, "mean_Å": 1.81}, "W": {"count": 6, "shortest_Å": 2.58, "mean_Å": 2.77}}, "charge_e": null, "moment_μB": 0.0, "atoms_near": "N -0.86 1.44 -0.67; N 1.35 0.59 -1.66; W 0.30 2.37 0.95; W 2.52 0.73 0.14; W -0.55 -2.62 -0.02; W 1.82 -1.87 0.77; B 1.12 -2.32 -1.48; W 0.37 -0.80 -2.88; W -2.35 0.44 -1.87; W -0.52 -1.70 2.54; W -2.37 1.94 0.60; W -0.75 0.88 2.97; W -0.07 1.84 -2.66; N 2.74 -0.35 1.94; N 3.24 -1.02 -0.42; N 1.91 2.98 -0.25"}, "moving_most_across_the_top": "the guest", "at_the_end": {"neighbours": {"W": {"count": 9, "shortest_Å": 2.52, "mean_Å": 2.71}}, "charge_e": null, "moment_μB": 0.0}, "jump_Å": 3.08, "neighbours_left_behind": 8, "other_atoms_that_moved_over_1_Å": [], "band": [[0.0, 0.0], [0.5, 0.17], [0.9, 0.04], [1.3, 0.1], [1.6, 0.15], [2.1, -0.06], [2.6, -0.43], [3.1, -0.6]], "moved_with_spin": false, "rise_in_the_cell's_pressure_from_start_to_top_GPa": -0.09, "estimated_change_at_a_relaxed_volume_eV": {"barrier": -0.01}}}, {"hop": 4, "cell": 3, "between_sites_of": "W", "barrier_eV": {"r²SCAN": 0.14, "PBEsol": 0.07, "RPBE": 0.1}, "end_over_start_eV": {"r²SCAN": -0.67, "PBEsol": -0.63, "RPBE": -0.56}, "substitution_energy_eV": {"r²SCAN": 0.59, "PBEsol": 0.54, "RPBE": 0.55}, "binding_to_the_vacancy_eV": {"r²SCAN": -0.15, "PBEsol": -0.21, "RPBE": -0.15}, "activation_over_the_host's_own_atom_eV": {"r²SCAN": -0.3, "PBEsol": -0.21, "RPBE": -0.31}, "barrier_of_the_host's_own_atom_eV": {"r²SCAN": 0.58, "PBEsol": 0.49, "RPBE": 0.55}, "vacancy's_formation_energy_with_no_guest_eV": {"r²SCAN": 2.36, "PBEsol": 2.52, "RPBE": 2.25}, "log10_of_the_hop's_rate_per_s": {"100 °C": {"r²SCAN": 11.1, "PBEsol": 11.9, "RPBE": 11.6, "spread": 0.8}, "400 °C": {"r²SCAN": 12.1, "PBEsol": 12.6, "RPBE": 12.4, "spread": 0.5}}, "in_r²SCAN": {"with_no_vacancy": {"distance_from_the_site_Å": 0.1, "neighbours": {"B": {"count": 4, "shortest_Å": 1.96, "mean_Å": 2.07}, "W": {"count": 6, "shortest_Å": 2.53, "mean_Å": 2.68}}, "charge_e": null, "moment_μB": 0.0}, "at_the_start": {"neighbours": {"B": {"count": 4, "shortest_Å": 1.97, "mean_Å": 2.07}, "W": {"count": 5, "shortest_Å": 2.5, "mean_Å": 2.66}}, "charge_e": null, "moment_μB": 0.0, "atoms_near": "B 1.65 0.32 1.03; B -1.87 -0.03 -0.92; B -0.05 0.89 1.90; B -0.16 -2.06 0.40; W -1.83 -0.84 1.47; W 0.19 -0.61 -2.42; W 2.09 -1.56 -0.33; W 1.93 1.47 -1.24; W 0.74 -1.42 2.47; W -1.91 -2.37 -0.94; W 1.60 2.69 1.18; B 0.55 3.33 -0.59; W -1.33 3.15 0.56; B 2.85 -0.80 1.84; B 0.93 -3.20 1.03"}, "at_the_top": {"neighbours": {"B": {"count": 3, "shortest_Å": 2.03, "mean_Å": 2.07}, "W": {"count": 5, "shortest_Å": 2.52, "mean_Å": 2.69}}, "charge_e": null, "moment_μB": 0.0, "atoms_near": "B -1.68 -0.81 -0.79; B 0.05 0.15 2.04; B 1.75 -0.48 1.13; W 2.14 0.71 -1.13; W 0.29 -1.32 -2.20; B 0.62 2.50 -0.47; W -1.63 -1.53 1.55; W 1.67 1.85 1.30; W -1.27 2.44 0.70; B -0.02 -2.80 0.53; W 2.25 -2.35 -0.19; N -2.95 1.36 1.04; W 0.84 -2.19 2.62; W -3.25 1.15 -0.94"}, "moving_most_across_the_top": "the guest", "at_the_end": {"neighbours": {"B": {"count": 1, "shortest_Å": 2.11, "mean_Å": 2.11}, "W": {"count": 8, "shortest_Å": 2.55, "mean_Å": 2.74}}, "charge_e": null, "moment_μB": 0.0}, "jump_Å": 2.59, "neighbours_left_behind": 6, "other_atoms_that_moved_over_1_Å": [], "band": [[0.0, 0.0], [0.3, 0.07], [0.8, 0.16], [1.1, 0.15], [1.4, 0.11], [1.9, -0.11], [2.5, -0.54], [2.6, -0.6], [2.6, -0.6]], "moved_with_spin": false, "rise_in_the_cell's_pressure_from_start_to_top_GPa": -0.12, "estimated_change_at_a_relaxed_volume_eV": {"barrier": -0.01}}}], "run_times": ["r²SCAN relaxations and elastic bands in our DFT code, for a hop into a vacancy, 4 runs (109 atoms): 33 to 39 s each on one H200.", "searches for lower electronic states, and single points in r²SCAN, PBEsol and RPBE, in our DFT code, 7 runs (109 to 110 atoms): 34 to 102 s each on one H200.", "a search for paths on the learned potential PET-MAD-S 1.6, 4 runs (109 atoms): 367 to 431 s each on 4 vCPUs (AMD EPYC, Intel Xeon).", "r²SCAN relaxations and elastic bands in our DFT code, for a hop into a vacancy, 4 runs (109 atoms): 30 to 35 s each on one H100.", "searches for lower electronic states, and single points in r²SCAN, PBEsol and RPBE, in our DFT code, 8 runs (109 to 110 atoms): 29 to 106 s each on one H100.", "r²SCAN relaxations in our DFT code, of a guest on the host's site, 4 runs (110 atoms): 149 to 232 s each on 8 vCPUs (AMD EPYC 9755).", "r²SCAN relaxation of an element's crystal in our DFT code, 2 runs (1 to 2 atoms): 7 to 9 s each on 8 vCPUs (AMD EPYC).", "PBEsol relaxation of an element's crystal in our DFT code, 2 runs (1 to 2 atoms): 6 to 7 s each on 8 vCPUs (AMD EPYC).", "RPBE relaxation of an element's crystal in our DFT code, 2 runs (1 to 2 atoms): 6 to 8 s each on 8 vCPUs (AMD EPYC)."]}